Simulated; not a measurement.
{"fragment": "Al(CH3)2Cl", "formula": "AlC2H6Cl", "covered_by": "(Cp)*, 6 in the cell, or 3.7 a nm²", "abbreviations": {"Cp": "cyclopentadienyl, C5H5"}, "face": "NiAl(110)", "about": "Part of a network of reactions for the thermal atomic layer deposition of NiAl on itself. The slab was cut from the crystal at rev-vdW-DF2's lattice (a = 2.881 Å), and is 6.2 Å thick, with its lowest 50% of atoms held and Al and Ni outermost. In rev-vdW-DF2 it had the lowest surface energy of 8 endings of 5 low-index faces that aren't polar, each in its smallest cell, at chemical potentials midway between those of the film's equilibria with its two neighbouring solids. In rev-vdW-DF2's tests of this slab with Cl, CO and an adatom, a finer k-mesh than the energies' moved an energy of adsorption by up to 0.02 eV (1.2%), a wider cell (where the site was the same) by 0.01 eV (1.1%), and more held layers by 0.04 eV (2.9%), where the percentages are of those energies' mean size.", "method": "Plane-wave PAW DFT in our DFT code. rev-vdW-DF2 made the structures and vibrations, from starts that learned potentials proposed, and r²SCAN+rVV10, optB88-vdW and RPBE are single points on those structures. optB88-vdW is close kin to rev-vdW-DF2, so their agreement shows little. RPBE has no dispersion, so it binds large fragments too weakly, to the slab and to each other. A star marks what is adsorbed. Energies are electronic, with no zero-point energy unless they say so. PET-MAD ran with D3 dispersion. The slab is Al56Ni56, with its lowest 56 atoms held, in a cell of 1.64 nm² by 27.5 Å, with a dipole correction. Its k-mesh is 2×2 shifted for structures and 3×3 for energies, which are extrapolated from a Gaussian smearing of 0.2 eV. Each energy had a search for lower electronic states. rev-vdW-DF2's also tested for a magnet, and the other methods have spin only where it found one. In a bond or a structure the slab's atoms are marked (s) and the layer's (l), and z is from the slab's highest atom under the layer alone. Atoms count as bonded within 1.22 times the sum of their covalent radii plus 0.1 Å, and hollows of different stacking aren't told apart. Wavenumbers are with the slab held still, so by the reduced mass the stretch of a bond to one of its atoms is too low, by up to about half where that atom is much the lighter. The layer is held still too, so the stretch of a heavy atom's bond to one of its light atoms can be several times too low. The layer's copies are spectators, and whatever the equation names is added to them. Every structure has that same count, which stay whole on the slab but are arranged anew, and its energy is taken against the layer alone, as its own search arranged it, which needn't be the lowest way. What is added can squeeze the spectators into the rest of a small cell, which can cost more than on a wide face at this coverage. Only a metal atom that is added, bare or in a complex, may bond to spectators, and not if one of its ligands is their like. Any other bond to one counts as another species, and so as another step. Whether such a layer would form, or last at a process's temperature, isn't tested here.", "the_layer_alone_in_rev-vdW-DF2": {"copies_by_their_bonds": {"C to 1 Al (×2); C to 1 Ni": 3, "C to 1 Al; C to 1 Ni": 2, "C to 1 Al (×2); C to 1 Al and 1 Ni": 1}}, "known_errors": ["Against 9 binding energies of H, O and small molecules on Ru, Rh and Ir, derived from measurements, the mean absolute error was 0.33 eV (29% of the mean size) in rev-vdW-DF2, 0.49 (43%) in r²SCAN+rVV10, 0.33 (29%) in optB88-vdW and 0.29 (25%) in RPBE. In rev-vdW-DF2, all of them were too strong. RPBE's error is mostly that of NH₃ and two alkanes, which it binds too weakly or not at all. In rev-vdW-DF2, 7 differences between them of over 0.2 eV (0.61 on average) were 25% off, and 100% had the right sign. So rev-vdW-DF2 missed our pass mark (0.2 eV and 25%, with differences under 50% off and 85% right in sign). Trends between faces are barely tested. No measured case had a halogen, a precursor or a large ligand, or was on Mo or a compound.", "In all 26 whole reactions that were checked against tabulated enthalpies (of metal halides, carbonyls and RuO₄), all four methods put the way from the gaseous precursor to the film too far uphill, by a mean 1.6 to 1.9 eV a molecule (47% to 57% of the mean size). Their spread doesn't show this error, and how it's shared among the steps is unknown.", "That check is of clean faces. Among spectators only two values were checked, water's binding among O on Ru and CO's barrier to burning among O on Rh (with 0.44 of a layer, against the measured 0.5), and the mean absolute error was 0.18 eV (20% of the mean size) in rev-vdW-DF2, 0.33 (37%) in r²SCAN+rVV10, 0.18 (21%) in optB88-vdW and 0.27 (30%) in RPBE. These are too few for a pass.", "A lower arrangement may exist. A fragment that is no step's reactant has seldom had such a start.", "Of 161 random states and tops on covered faces, a search twice as long from another seed found one lower by over 0.1 eV for 29 (18%), by 1.12 eV at most, and only a higher one for 25. It found one for 1 of the 2 that had none.", "In 14 random cases with no spin in the narrower cells, VASP's r²SCAN+rVV10 gave the saddles' heights over their two ends within 0.008 eV of this program's on average (1.0% of their mean size), and 0.04 eV at worst."], "search": "The learned potential PET-MAD relaxed 56 starts, and then 48 changes to the lowest. The starts brought the free molecule down onto the layer or into a hole in it, or took its poses from the clean face, so a lower form may lie behind a barrier. Some were set aside, as a spectator rose out of contact with the slab (15 starts); it broke up (2 starts). Another learned potential relaxed the lowest again. DFT relaxed 4 of the proposed structures.", "reaction": "Al(CH3)2Cl(g) → Al(CH3)2Cl*", "its_energy_eV": {"covered": {"rev-vdW-DF2": -0.71, "r²SCAN+rVV10": -0.81, "optB88-vdW": -0.85, "RPBE": 0.08, "range": "0.93 eV, 152% of their mean size (0.14 eV without RPBE)", "signs": "differ, but only by RPBE's"}, "clean": {"rev-vdW-DF2": -1.16, "r²SCAN+rVV10": -1.28, "optB88-vdW": -1.21, "RPBE": -0.26}}, "rise_from_the_clean_face_eV": {"rev-vdW-DF2": 0.45, "r²SCAN+rVV10": 0.48, "optB88-vdW": 0.36, "RPBE": 0.33, "range": "0.15 eV, 37% of their mean size (0.12 eV without RPBE)", "signs": "agree"}, "entrance": "PET-MAD pressed the molecule through the layer onto the slab and lifted it off in several ways, and DFT relaxed only the highest point of the lowest one or two, with the height of its centre held and springs that keep its bonds from stretching far, which can raise it. A point whose layer then moved by over 0.8 Å is passed over, so the easiest way in may be lower. It lay 2.6 Å from the slab, and at -0.09 eV against the free molecule in rev-vdW-DF2. So no clear barrier over the gas was seen, but the potential may hide one further in. The layer moved by up to 0.7 Å in that relaxation, so a point further in may lie higher.", "in_rev-vdW-DF2": {"bonded": "it lies clear of the slab; Al to a spectator's C", "bonded_on_the_clean_face": "Al to 1 Al and 1 Ni; Cl to 1 Al", "bonds_to_the_slab_Å": "none, and the nearest contact is 5.15 Å", "own_bonds_Å": {"Al1–C2": 1.96, "Al1–C6": 1.97, "Al1–Cl10": 2.17}, "bader_charge_e": -0.02, "bader_charges_e": {"Al1": 2.27, "C2": -0.7, "C6": -0.7, "Cl10": -0.83}, "work_function_eV": {"the_layer_alone": 3.99, "with_it": 4.59}, "wavenumbers_cm-1": "26 42 51 88 113 122 132 149 164 168 192 405 571 585 613 672 680 714 1179 1184 1400 1404 1407 1413 2918 2931 2984 2998 3002 3024", "to_the_nearest_spectators_Å": ["Al1–C(l) 2.45", "H3–H(l) 2.26", "Cl10–H(l) 2.71"], "structure_Å": "Al1 0.00 0.00 5.18; C2 -1.90 -0.31 5.59; H3 -2.51 0.58 5.39; H4 -1.98 -0.50 6.68; H5 -2.35 -1.17 5.08; C6 1.36 -1.36 5.60; H7 1.26 -1.70 6.64; H8 2.39 -0.98 5.49; H9 1.26 -2.25 4.96; Cl10 0.56 2.07 5.54; C(l) -0.02 -0.25 2.75; H(l) -4.07 0.77 3.76; H(l) 0.82 4.19 3.88"}, "notes": ["Some of the clean face's values are from a cell of another width.", "Al(CH3)2Cl* is bound differently on the clean face (Al to 1 Al and 1 Ni; Cl to 1 Al), so the two faces' values are of unlike states."], "run_times": ["a search for a fragment's layers with the learned potential PET-MAD (212 atoms): 7,617 s on 16 vCPUs (AMD EPYC).", "anneals by molecular dynamics, and relaxations with a learned potential, and not DFT (172 atoms): 111 s on one shared H100.", "relaxations with a learned potential, and not DFT, 2 runs (172 to 182 atoms): 2 to 3 s each on one shared H100.", "rev-vdW-DF2 relaxation of a slab in our DFT code, 8 runs (172 to 182 atoms): 369 to 964 s each on 16 vCPUs (AMD EPYC, Intel Xeon).", "rev-vdW-DF2 single point on a slab in our DFT code, with a search for lower electronic states, 5 runs (172 to 182 atoms): 61 to 669 s each on 16 vCPUs (AMD EPYC, Intel Xeon).", "a search for a fragment's poses with the learned potential PET-MAD (122 atoms): 1,490 s on 16 vCPUs (Intel Xeon).", "a search for a fragment's poses among spectators with the learned potential PET-MAD (182 atoms): 2,717 s on 16 vCPUs (AMD EPYC).", "a run of our DFT code that needed more memory (172 atoms): 1,799 s on 16 vCPUs (Intel Xeon).", "rev-vdW-DF2 single point on a slab in our DFT code, with a search for lower electronic states (172 atoms): 760 s on 32 vCPUs (Intel Xeon).", "r²SCAN+rVV10 single point on a slab in our DFT code, with a search for lower electronic states, 4 runs (172 to 182 atoms): 277 to 625 s each on 16 vCPUs (AMD EPYC, Intel Xeon).", "optB88-vdW single point on a slab in our DFT code, with a search for lower electronic states, 4 runs (172 to 182 atoms): 95 to 138 s each on 16 vCPUs (AMD EPYC, Intel Xeon).", "RPBE single point on a slab in our DFT code, with a search for lower electronic states, 4 runs (172 to 182 atoms): 63 to 135 s each on 16 vCPUs (AMD EPYC).", "rev-vdW-DF2 force constants of an adsorbate by finite differences in our DFT code, 2 runs (182 atoms): 966 to 1,272 s each on 16 vCPUs (AMD EPYC).", "rev-vdW-DF2 relaxation with a molecule's height held in our DFT code, with the learned potential PET-MAD choosing the steps (182 atoms): 545 s on 16 vCPUs (Intel Xeon)."]}